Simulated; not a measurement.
{"formula": "Sc2Co3Ru", "space_group": "R-3m", "property": "optical response and colour of a metal", "method": {"name": "r²SCAN", "program": "dft", "known_error": "In our tests on 21 metals, its reflectance near 633 nm missed the measured one by 4 percentage points in the median, but by 19 to 28 in copper, TiN and AuAl₂, and in an earlier test by 38 in VN."}, "notes": ["The spectrum is that of independent particles, without local fields or spin–orbit coupling. The free electrons' damping isn't calculated, but taken as 0.1 eV. The transitions between bands are smeared by 0.1 eV, and their lifetimes, which would smooth peaks and dips, are left out.", "A reflectance is a flat surface's at normal incidence, and the colour is that of its mirror reflection in daylight. They and ε are means over polarisations. The film is free-standing and has that mean ε, and the sunlight is AM1.5G. The sphere is far smaller than the wavelength, and a value for a range is a mean over photon energy.", "These are the figures of the magnetic order that is given, and can change much with that order. The plasma energy and colour can be far off if the moments are false.", "The lowest plasmon is taken as the first energy at which ε₁ rises through zero with an ε₂ under 2, or under 5 if that zero is sharp. The strongest peak of energy loss can lie far higher. Over 8 eV ε₁ often grazes zero, so the plasmon can be many eV wide, and another zero could have counted. Its energy hasn't been tested against measurement.", "The remaining notes are on the crystal's structure and ground state.", "r²SCAN puts the magnetic metals Cr, Fe and Co too low in energy beside many of their compounds, so one that has been made can seem unstable, most of all where that element is among its competing phases.", "r²SCAN can give a metal moments that are too large, or that the real one lacks, and can choose the wrong order."], "caution": "The crystal's structure or ground state is in some doubt; see the notes after the results.", "values": {"unscreened_plasma_energy_of_free_electrons_eV": 3.75, "least_unscreened_plasma_energy_over_polarisations_eV": 3.4, "polarisation_of_plasmon_and_onset": "along c", "lowest_plasmon_eV": 9.27, "interband_onset_eV": null, "reflectance_percent": {"450 nm": 61, "550 nm": 60, "633 nm": 59, "650 nm": 60}, "permittivity_at_633_nm": {"ε1": -2.3, "ε2": 25}, "interband_ε2": {"0.5 eV": 60, "0.75 eV": 53, "1 eV": 40, "1.25 eV": 44, "1.5 eV": 41, "2 eV": 25, "3 eV": 15, "5 eV": 8.2}, "plasmonic_quality_−ε1/ε2_at_633_nm": 0.09, "colour_CIELAB": {"L*": 82, "a*": -1, "b*": -1, "C*": 1}, "sunlight_absorbed_by_an_opaque_piece_percent": 37, "daylight_through_a_10_nm_film_percent": 17, "width_of_hyperbolic_range_eV": 0.0, "absorption_of_a_small_sphere_in_water_um2_per_um3": {"400 to 700 nm": 13, "700 to 1350 nm": 3.7}, "mean_interband_ε2_from_800_to_2500_nm": 46}, "structure": {"cell": {"a": 4.95, "c": 12.298}, "sites": [["Sc", "6c", 0, 0, 0.3748], ["Co", "9d", 0.5, 0, 0.5], ["Ru", "3a", 0, 0, 0]], "relaxed_in": "r²SCAN", "starting_structure": "a calculated one from the Alexandria database"}, "ground_state": {"method": "r²SCAN", "program": "dft", "energy_above_hull_meV_per_atom": 3, "magnetic_order": "ferromagnetic"}, "notes_on_the_results": {"notes": ["The free electrons' plasma energy is 3.75 eV (3.4 across c and 4.4 along c). The plasmon is given for light polarised along c, where the crystal conducts best. That polarisation's ε₁ first rises through zero at 0.91 eV, but with an ε₂ of 38 that is too damped to count as a plasmon. The lowest zero that is sharp, or has little loss, is the plasmon at 9.27 eV.", "For light polarised along c, the ε₂ of the transitions between bands is already over 1 at 0.3 eV, the lowest energy that is looked at, so no onset is given. A clear window, in which it stays under 1 just above the plasmon, is looked for only where the plasmon lies under 5 eV.", "At 633 nm, by axis, ε is −4.1 + 24i across c and 1.3 + 26i along c. Depending on the polarisation, it reflects 60% across c and 57% along c, a contrast of 3 points.", "The absorption of a small sphere of it in water has no strong, clear peak between 0.5 and 5 eV, but rises to 66 μm² per μm³ by 5 eV. The sphere's plasmon needs ε₁ near −3.5 and a small ε₂.", "From 1.86 eV to 2.20 eV, ε₁ is negative for one polarisation and positive for another, and that is the widest of several such stretches. But to count as hyperbolic it has to be larger in size than ε₂ in both, and no such range is 0.05 eV wide. Within that stretch it comes nearest at 2.08 eV, where ε is −3.5 + 23i across c and 2.3 + 28i along c.", "The remaining notes are on the crystal's structure and ground state.", "The search of magnetic orders also led to another form, with space group C2/m and 14.52 Å³ per atom, which is 4 meV per atom lower.", "The ground state leaves out spin–orbit coupling, which is strong on Ru, and can change or remove the moments, and with them the order and any gap."]}, "run_times": {"this_property": ["r²SCAN single point with independent-particle optics (6 atoms, 1,024 k-points, 106 bands, k·p interpolation between the k-points, spin-polarised): 2.5 min on 4 vCPUs (AMD EPYC)."]}}